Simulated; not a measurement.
{"step": "N(CH3)2* → CH3NCH2* + H*", "face": "MnP-type RhSi(011)", "about": "Part of a network of reactions for the thermal atomic layer deposition of RhSi on itself. The slab was cut from the crystal at rev-vdW-DF2's lattice (a = 5.570, b = 3.107, c = 6.393 Å), and is 7.0 Å thick, with its lowest 50% of atoms held and Si outermost. In rev-vdW-DF2 it had the lowest surface energy of 38 endings of 9 low-index faces that aren't polar, each in its smallest cell, at chemical potentials midway between those of the film's equilibria with its two neighbouring solids. In rev-vdW-DF2's tests of this slab with Cl, CO and an adatom, a finer k-mesh than the energies' moved an energy of adsorption by up to 0.02 eV (1.2%), and more held layers by 0.05 eV (3.8%), where the percentages are of those energies' mean size. The film is taken to be this form of the crystal, though it may grow in another, or be amorphous.", "method": "Plane-wave PAW DFT in our DFT code. rev-vdW-DF2 made the structures and vibrations, from starts that learned potentials proposed, and r²SCAN+rVV10, optB88-vdW and RPBE are single points on those structures. optB88-vdW is close kin to rev-vdW-DF2, so their agreement shows little, and RPBE has no dispersion, so it binds large fragments too weakly. A star marks what is adsorbed. Each fragment is alone in its cell on a clean face, where a film that grows is crowded and rough. Energies are electronic, with no zero-point energy unless they say so. The slab is Rh48Si48, with its lowest 48 atoms held, in a cell of 1.58 nm² by 25 Å, with a dipole correction. Its k-mesh is 2×2 shifted for structures and 2×2 shifted for energies, which are extrapolated from a Gaussian smearing of 0.2 eV. Each energy had a search for lower electronic states. rev-vdW-DF2's also tested for a magnet, and the other methods have spin only where it found one. Wavenumbers are with the slab held still, so by the reduced mass the stretch of a bond to one of its atoms is too low, by up to about half where that atom is much the lighter. Reactants and products are each at their lowest found, and apart, from runs that aren't among those timed here. Atoms count as bonded within 1.22 times the sum of their covalent radii plus 0.1 Å, and hollows of different stacking aren't told apart.", "search": "The learned potential PET-MAD began 18 scans and 40 guesses with the bonds half made, and refined the lowest, which it also tried at 24 other places. Another learned potential climbed from 32 copies of the lowest tops. DFT tried 3 of the lowest paths, and a lower one may exist. Moves between sites and conformers are taken to be faster than the step. One calculator jumped between all these structures, which is the likely cause of any warning on its trajectory's energy.", "known_errors": ["Against 15 barriers of small molecules on Ru, Rh, Ir and NiAl, derived from measurements (three are those of functionals that match molecular beams, one of them RPBE), the mean absolute error was 0.41 eV (46% of the mean size) in rev-vdW-DF2, 0.50 (55%) in r²SCAN+rVV10, 0.35 (39%) in optB88-vdW and 0.16 (18%) in RPBE. On average rev-vdW-DF2 put the 7 from the gas 0.56 eV (77%) too low, the 5 splittings on the surface 0.29 eV (31%) too low and the 3 recombinations 0.28 eV (22%) too high. In rev-vdW-DF2, 29 differences between them of over 0.2 eV (0.87 on average) were 58% off, and 86% had the right sign. So rev-vdW-DF2 missed our pass mark (0.2 eV and 25%, with differences under 50% off and 85% right in sign). RPBE met it. Trends between faces are barely tested. No measured case had a halogen, a precursor or a large ligand, or was on Mo or a silicide.", "A random 162 steps were searched again on PET-MAD alone, about three times as hard and from another seed. In rev-vdW-DF2 its top was over 0.1 eV lower (about 14% of a typical barrier) in 24, and that much higher in 11. Only 10 of the lower ones were converged saddles that lead to the products, and those were at most 0.5 eV lower.", "As a test of the program alone, VASP made r²SCAN+rVV10 single points on the same structures for 1099 steps of smaller fragments without spin. Its barriers differed from our DFT code's by a mean 0.004 eV (0.6% of their mean size), and by at most 0.03."], "outcome": "The top is a saddle that was converged on DFT's forces, with a negative curvature along its mode. DFT relaxations from its two sides gave the structures before and after it. Those could stop at 0.05 eV/Å, so either may be a shelf and no true minimum.", "top_above_the_reactants_eV": {"rev-vdW-DF2": 0.82, "r²SCAN+rVV10": 0.86, "optB88-vdW": 0.84, "RPBE": 0.95, "range": "0.13 eV, 15% of their mean size (0.04 eV without RPBE)"}, "reaction_energy_eV": {"rev-vdW-DF2": 0.55, "r²SCAN+rVV10": 0.54, "optB88-vdW": 0.55, "RPBE": 0.61, "range": "0.07 eV, 12% of their mean size (0.01 eV without RPBE)", "signs": "agree"}, "rates": {"about": "By transition-state theory, at kT/h over the highest in free energy of the top and the two sides, with no tunnelling, diffusion or count of equivalent paths. Where two fragments meet, a constant is per site, and is to be multiplied by both coverages. The adsorbate's atoms vibrate harmonically on a rigid slab, with imaginary modes and those under 50 cm⁻¹ raised to that, which understates the entropy of what is loosely bound.", "°C": [200, 300, 400], "forward": {"rev-vdW-DF2_zero_point_change_to_the_top_eV": -0.13, "rev-vdW-DF2_prefactor_over_the_top_at_300_°C_per_s": "1.3e+12", "log10_rate_constant_per_s": {"rev-vdW-DF2": [4.8, 6.1, 7.0], "r²SCAN+rVV10": [4.3, 5.7, 6.7], "optB88-vdW": [4.6, 5.9, 6.9], "RPBE": [3.4, 4.9, 6.0], "range": [1.4, 1.2, 1.0], "range_without_RPBE": [0.5, 0.4, 0.3]}}, "backward": {"rev-vdW-DF2_zero_point_change_to_the_top_eV": -0.04, "rev-vdW-DF2_prefactor_over_the_top_at_300_°C_per_s": "1.9e+12", "log10_rate_constant_per_s": {"rev-vdW-DF2": [9.9, 10.3, 10.6], "r²SCAN+rVV10": [9.3, 9.9, 10.2], "optB88-vdW": [9.7, 10.1, 10.5], "RPBE": [9.2, 9.7, 10.1], "range": [0.7, 0.6, 0.5], "range_without_RPBE": [0.6, 0.4, 0.4]}}}, "in_rev-vdW-DF2": {"apart": {"N(CH3)2*": "N to 1 Si", "CH3NCH2*": "N to 1 Si", "H*": "H to 1 Si"}, "along_the_path": {"before": {"eV_against_the_top_on_the_structures_mesh": -0.81, "parting_C1–H3_Å": 1.11, "bonded": "N to 1 Si"}, "top": {"eV_against_the_top_on_the_structures_mesh": 0.0, "parting_C1–H3_Å": 1.67, "bonded": "H to 1 Si; N to 1 Si"}, "after": {"eV_against_the_top_on_the_structures_mesh": -0.28, "parting_C1–H3_Å": 3.05, "bonded": "H to 1 Si; N to 1 Si"}}, "at_the_top": {"bonds_to_the_slab_Å": {"H3–Si(s)": [1.65], "N5–Si(s)": [1.86]}, "own_bonds_Å": {"C1–H2": 1.09, "C1–H4": 1.09, "C1–N5": 1.33, "N5–C6": 1.47, "C6–H7": 1.1, "C6–H8": 1.1, "C6–H9": 1.1}, "bader_charge_e": -0.74, "bader_charges_e": {"C1": 0.52, "H2": 0.06, "H3": -0.42, "H4": 0.09, "N5": -1.39, "C6": 0.31, "H7": 0.04, "H8": 0.03, "H9": 0.02}, "work_function_eV": {"clean": 4.84, "with_it": 4.27}, "largest_move_of_a_slab_atom_Å": 0.21, "wavenumbers_cm-1": "655i 71 96 110 207 252 299 438 514 639 880 925 1049 1081 1093 1234 1293 1390 1398 1428 1433 1503 2928 2996 3000 3024 3106", "structure_Å": "C1 0.00 0.00 2.46; H2 -0.08 -0.39 3.48; H3 -0.77 -1.29 1.74; H4 -0.80 0.64 2.08; N5 1.21 0.16 1.93; C6 2.35 -0.53 2.57; H7 3.28 -0.21 2.09; H8 2.26 -1.62 2.46; H9 2.38 -0.27 3.64; Si(s) -1.00 -1.81 0.19; Si(s) 1.36 0.69 0.16"}}, "run_times": ["a search for a fragment's poses with the learned potential PET-MAD (105 atoms): 663 s on 16 vCPUs (AMD EPYC).", "a search for a step's saddles with the learned potential PET-MAD (105 atoms): 1,164 s on 16 vCPUs (AMD EPYC).", "rev-vdW-DF2 search for a saddle and its ends in our DFT code, with the learned potential PET-MAD choosing the steps (105 atoms): 1,637 s on 16 vCPUs (AMD EPYC).", "rev-vdW-DF2 relaxation of a slab in our DFT code (96 atoms): 34 s on 16 vCPUs (AMD EPYC).", "rev-vdW-DF2 single point on a slab in our DFT code, with a search for lower electronic states, 3 runs (96 to 105 atoms): 30 to 290 s each on 16 vCPUs (AMD EPYC).", "r²SCAN+rVV10 single point on a slab in our DFT code, with a search for lower electronic states, 2 runs (96 to 105 atoms): 138 to 359 s each on 16 vCPUs (AMD EPYC, Intel Xeon).", "optB88-vdW single point on a slab in our DFT code, with a search for lower electronic states, 2 runs (96 to 105 atoms): 26 to 58 s each on 16 vCPUs (AMD EPYC).", "RPBE single point on a slab in our DFT code, with a search for lower electronic states, 2 runs (96 to 105 atoms): 19 to 29 s each on 16 vCPUs (AMD EPYC).", "searches for saddles and their ends with a learned potential, and not DFT (105 atoms): 8 s on one shared H100.", "rev-vdW-DF2 force constants of an adsorbate by finite differences in our DFT code, 2 runs (105 atoms): 853 to 1,180 s each on 16 vCPUs (Intel Xeon)."]}